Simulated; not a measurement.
{"formula": "Y2Al", "space_group": "P6_3/mmc", "property": "a calculation that gave no result", "of": {"calculation": "magnetocrystalline anisotropy", "settings": {"functional": "r2SCAN", "self-consistent": false}}, "method": {"name": "magnetocrystalline anisotropy, for the crystal as relaxed in r²SCAN", "program": "dft"}, "caution": "The crystal's structure or ground state is in some doubt; see the notes after the results.", "structure": {"cell": {"a": 5.258, "c": 6.684}, "sites": [["Y", "2a", 0, 0, 0], ["Y", "2c", "1/3", "2/3", 0.25], ["Al", "2d", "1/3", "2/3", 0.75]], "relaxed_in": "r²SCAN", "starting_structure": "a calculated one from the Alexandria database"}, "ground_state": {"method": "r²SCAN", "program": "dft", "energy_above_hull_meV_per_atom": 14, "magnetic_order": "ferromagnetic", "kind_of_order_is_decided_in_this_method": false}, "notes_on_the_results": {"notes": ["The anisotropy is not settled, since the spins' response to spin–orbit coupling could not be solved.", "The remaining notes are on the crystal's structure and ground state.", "The crystal lies 14 meV per atom above another structure of this formula, one from the Materials Project in space group Pnma.", "The magnetic order is undecided, since the lowest states are too close to rank with confidence. DFT often gives a metal weak moments that the real one lacks, so this one's may not be real."]}, "run_times": {"this_calculation": ["r²SCAN single point with force-theorem magnetic anisotropy, stopped by an error, 2 runs (6 atoms, 294 k-points, spin-polarised): 27 to 28 s each on 16 vCPUs (Intel Xeon)."]}}